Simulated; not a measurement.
{"formula": "Ca2PtGaO6", "space_group": "P2_1/c", "property": "magnetic ground state among collinear orders", "method": {"name": "r²SCAN", "program": "dft", "known_error": "On oxides and halides that come out as metals without a U in our tests, it told rightly whether a magnet has a net moment or is an antiferromagnet in 25 of 44, and gave moments to 32 of 38 that have no magnetic order. Its competing phases and elements may have used any of our builds. Put on one zero, their energies agreed within 0.13 meV per atom in nine of ten, but about one magnetic run in fifty ended in another state."}, "notes": ["The values leave out spin–orbit coupling."], "values": {"magnetic_order": "none", "kind_of_order_is_decided_in_this_method": true, "net_moment_μB_per_formula_unit": 0.0}, "structure": {"cell": {"a": 5.36, "b": 5.5, "c": 9.304, "beta": 125.08}, "sites": [["Ca", "4e", 0.2364, 0.056, 0.75], ["Pt", "2a", 0, 0, 0], ["Ga", "2d", 0.5, 0, 0.5], ["O", "4e", 0.1525, 0.2015, 0.4531], ["O", "4e", 0.2526, 0.7041, 0.4517], ["O", "4e", 0.3439, 0.025, 0.2515]], "relaxed_in": "r²SCAN", "starting_structure": "a calculated one from the Alexandria database"}, "ground_state": {"method": "r²SCAN", "program": "dft", "energy_above_hull_meV_per_atom": 49}, "notes_on_the_results": {"notes": ["No lower state came from starting with parallel or opposed spins. The first, coarse run had moments, which died in the relaxation."]}}